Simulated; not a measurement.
{"formula": "C16H16ClMnN2O3", "space_group": "P2_1", "property": "altermagnetism and spin splitting", "method": {"name": "r²SCAN+rVV10", "program": "dft", "known_error": "Its classing of a given order agreed with a second analysis for all 137 antiferromagnets in our tests, and r²SCAN overstated the largest splitting by 40% in the one metal that we set against photoemission (Yang et al., arXiv:2405.12575)."}, "notes": ["These values belong to the calculated collinear order, which may well not be the real one, and another order would have others.", "In the calculated order, spins are opposed in all of the Mn–Mn pairs at 5.85 Å and in none at 6.58 Å. The real crystal's pattern can be another.", "The remaining notes are on the crystal's structure and ground state.", "Without a U, the gap in r²SCAN+rVV10 of a compound with moments on an open d shell can be several times too narrow.", "r²SCAN+rVV10 can choose the wrong magnetic order, or give one to a crystal that really has none."], "caution": "Some of these results are doubtful; see the notes after them.", "values": {"is_altermagnet": true, "largest_spin_moment_within_a_sphere_μB": 3.2, "wave_type": "d", "mean_splitting_in_the_top_1_eV_of_filled_states_eV": 0.006, "mean_splitting_in_the_bottom_1_eV_of_empty_states_eV": 0.006, "largest_splitting_in_those_filled_states_eV": 0.046, "is_clearly_below_other_sorts_of_order": false, "best_other_order_less_best_altermagnet_meV_per_magnetic_atom": -0.1}, "structure": {"cell": {"a": 10.218, "b": 6.585, "c": 11.558, "beta": 104.72}, "sites": [["N", "2a", 0.1078, -0.0031, 0.283], ["N", "2a", 0.3076, 0.0458, 0.474], ["H", "2a", 0.0037, 0.8572, 0.1293], ["H", "2a", 0.0554, 0.5572, 0.5263], ["H", "2a", 0.0566, 0.0371, 0.5855], ["H", "2a", 0.1235, 0.7509, 0.397], ["H", "2a", 0.1393, 0.5079, 0.0367], ["H", "2a", 0.1561, 0.1449, 0.8128], ["H", "2a", 0.1758, 0.6959, 0.2657], ["H", "2a", 0.2391, 0.7066, 0.667], ["H", "2a", 0.289, 0.7866, 0.132], ["H", "2a", 0.2939, 0.1086, 0.0218], ["H", "2a", 0.3616, 0.6749, 0.8794], ["H", "2a", 0.3703, 0.7426, 0.4567], ["H", "2a", 0.3789, 0.9135, 0.3386], ["H", "2a", 0.4415, 0.9368, 0.625], ["H", "2a", 0.4848, 0.3567, 0.9553], ["H", "2a", 0.4893, 0.0747, 0.8132], ["Mn", "2a", 0.1679, 0.2359, 0.3853], ["C", "2a", 0.021, -0.002, 0.1806], ["C", "2a", 0.0572, 0.6704, 0.8722], ["C", "2a", 0.0618, 0.8529, 0.8073], ["C", "2a", 0.1406, 0.6497, 0.9888], ["C", "2a", 0.1499, 0.008, 0.8634], ["C", "2a", 0.1768, 0.811, 0.3338], ["C", "2a", 0.2248, 0.8053, 0.0425], ["C", "2a", 0.2286, 0.9855, 0.9793], ["C", "2a", 0.2936, 0.5682, 0.7001], ["C", "2a", 0.2907, 0.4087, 0.6187], ["C", "2a", 0.32, 0.8684, 0.4013], ["C", "2a", 0.3626, 0.5493, 0.819], ["C", "2a", 0.3637, 0.2277, 0.6615], ["C", "2a", 0.3726, 0.0595, 0.5849], ["C", "2a", 0.4317, 0.3704, 0.8618], ["C", "2a", 0.433, 0.2131, 0.7832], ["O", "2a", 0.0081, 0.3789, 0.3044], ["O", "2a", 0.0355, 0.1075, 0.5088], ["O", "2a", 0.222, 0.4354, 0.5071], ["Cl", "2a", 0.3105, 0.3463, 0.2529]], "relaxed_in": "r²SCAN+rVV10", "starting_structure": "a measured one from the Crystallography Open Database"}, "ground_state": {"method": "r²SCAN+rVV10", "program": "dft", "energy_above_hull_meV_per_atom": 183, "magnetic_order": "antiferromagnetic"}, "notes_on_the_results": {"notes": ["It is an altermagnet, of d-wave type. No translation or inversion takes one spin's atoms to the other's, but a twofold screw rotation does. So the two spins' bands are split, with a sign that changes across two surfaces through Γ. Of the orders that were searched, the best that isn't an altermagnet lies within 0.5 meV per Mn of it, which is too close to rank. That compares the best order of each sort on the structure and k-points of the search's rougher runs, and so leaves out what each gains by relaxing. An order that alternates from cell to cell is no altermagnet. For each of the 7 distinct ways to double the cell, the one that is most like this order was also run, with no atom moved from this order's own relaxed structure. The lowest of those, which alternates across the (100) planes, lies within 0.5 meV per Mn of it, which is too close to rank. The energy that is given for the best other order counts the lowest of the doubled cells too.", "The splittings leave out spin–orbit coupling, and are between each band and the same band of the other spin at its k-point. A mean splitting is over a mesh of 251 k-points that is skewed to keep off the planes where symmetry allows no splitting. The largest splitting found in the top 1 eV of the filled states is 0.046 eV, between −0.94 and −0.89 eV from the valence top, at a point near k = (0.14, 0.2, −0.35). Bands are paired in order of energy, which understates a splitting where they cross. Here k is in the reciprocal axes of the conventional cell."]}, "run_times": {"this_property": ["r²SCAN+rVV10 single point with band energies (78 atoms, 54 k-points, bands at 125 k-points, spin-polarised): 5.1 min on 16 vCPUs (Intel Xeon).", "r²SCAN+rVV10 single point, 8 runs (spin-polarised): from 54 s (78 atoms, 64 k-points) to 4.5 min (156 atoms, 32 k-points) on 16 vCPUs, summing to 23 min.", "Together these used 7.4 vCPU-hours."]}}